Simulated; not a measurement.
{"formula": "Gd3Ru4Si12", "space_group": "Cmce", "property": "Mössbauer parameters", "of": {"nucleus": "99Ru"}, "method": {"name": "r²SCAN", "program": "dft", "known_error": "In our tests its isomer shifts missed 11 measured ones by 0.06 mm/s on average, of a range of 1.9."}, "notes": ["The parameters are for atoms at rest. Velocities are for the γ ray of 89.4 keV. The coupling is eQVzz, for the excited level's tabulated quadrupole moment Q of +231 mb (Stone, IAEA, INDC(NDS)-0833, 2021). A site's number counts its element's sites in the structure's order.", "The hyperfine field rests on the calculated magnetic order, leaves out its orbital and dipolar parts, which can be as large, and isn't given as a value. In our tests on two oxides, with parallel spins, it was 0.9 and 2.9 times the measured one.", "The isomer shift is against Ru metal, from the density at the nucleus by a straight line that is fitted to the measured shifts of 11 sites. Four of those are complex ions, which we calculated in salts of our own choice. We haven't compared this nucleus's calculated couplings with measured ones.", "Spin–orbit coupling is left out, which can move the gradients at and beside Gd. In our tests it moved some heavy elements' by next to nothing, and Bi's in Bi₂Se₃ by over half.", "The gradients are those of the magnetic state, whose order, uneven filling of the orbitals or slight distortion can give a site a gradient or an asymmetry that the structure's symmetry forbids.", "The remaining notes are on the crystal's structure and ground state.", "r²SCAN can choose the wrong magnetic order in a metal."], "caution": "The crystal's structure or ground state is in some doubt; see the notes after the results.", "structure": {"cell": {"a": 18.483, "b": 8.14, "c": 8.142}, "sites": [["Gd", "4a", 0, 0, 0], ["Gd", "8e", 0.25, 0.2467, 0.25], ["Ru", "8d", 0.1685, 0, 0], ["Ru", "8f", 0, 0.1266, 0.6267], ["Si", "8d", 0.2944, 0, 0], ["Si", "8f", 0, 0.1658, 0.3343], ["Si", "16g", 0.1171, 0.0044, 0.7268], ["Si", "16g", 0.1171, 0.2269, 0.5052]], "relaxed_in": "r²SCAN", "starting_structure": "a calculated one from the Open Quantum Materials Database"}, "values": {"sites": {"Ru1": {"isomer_shift_mm_per_s": -0.27, "quadrupole_coupling_mm_per_s": -0.34, "Vzz_1e21_V_per_m2": -4.36, "asymmetry": 0.24, "Vzz_axis": "along a (towards a neighbouring Si)", "contact_hyperfine_field_T": null}, "Ru2": {"isomer_shift_mm_per_s": -0.3, "quadrupole_coupling_mm_per_s": 0.33, "Vzz_1e21_V_per_m2": 4.27, "asymmetry": 0.75, "Vzz_axis": "at 90° to its shortest bond (to Si)", "contact_hyperfine_field_T": null}}, "mean_isomer_shift_mm_per_s": -0.29}, "ground_state": {"method": "r²SCAN", "program": "dft", "energy_above_hull_meV_per_atom": 10, "magnetic_order": "antiferromagnetic", "kind_of_order_is_decided_in_this_method": false}, "notes_on_the_results": {"notes": ["At Ru1 the calculation gives a contact hyperfine field of size 4.4 to 6.9 T.", "At Ru2 the calculation gives a contact hyperfine field of size 3.0 T.", "By Löwdin's projections, Ru1's d orbitals hold 7.59 electrons, and dxy + dx²−y² − (dxz + dyz)/2 − dz² is −0.12, with z along the axis of Vzz; Ru2's d orbitals hold 7.59 electrons, and dxy + dx²−y² − (dxz + dyz)/2 − dz² is +0.09, with z along the axis of Vzz. These counts move charge from anions to cations, so they compare only between sites with like neighbours, and to about 0.03 electron. A positive imbalance makes Vzz more positive, but uneven p orbitals, which aren't counted, often outweigh it.", "The remaining notes are on the crystal's structure and ground state.", "The magnetic order is undecided, since the lowest states are too close to rank with confidence."]}, "run_times": {"this_property": ["r²SCAN single point with electric field gradients, 2 runs (76 atoms, spin-polarised): 11 min (48 k-points) and 23 min (100 k-points) on 16 vCPUs (AMD EPYC).", "r²SCAN single point (76 atoms, 72 k-points, spin-polarised): 28 min on 16 vCPUs (AMD EPYC).", "Together these used 17 vCPU-hours."]}}